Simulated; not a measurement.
{"title": "Ligand's removal by a reducing agent's fragment, on bare Ir(111): first BF₃ dissociates at its bond to F; and in this step the two parts join again and leave", "sort": "ligand's removal by a reducing agent's fragment", "process": "Steps of this sort occur in the reducing step of a metal's deposition. These molecules and this surface are one of many combinations that were calculated for comparison, and need not be a working process.", "equation": "F* + BF₂* → BF₃", "notation": "A star marks what is bound to the surface.", "surface": "bare Ir(111), carrying the product of BF₃ → BF₂* + F*. Its B atom is bonded to one Ir of the face's own", "molecules": ["BF₃, boron trifluoride"], "series": [{"series": "on several surfaces: first BF₃ dissociates at its bond to F; and in this step the two parts join again and leave", "what_changes": "the surface", "here": "bare Ir(111)"}], "method": {"slab": "The slab was cut from the bulk crystal, with 4 atomic layers. The lowest 2 are held at the bulk's places. The cell has r²SCAN+rVV10's own lattice constants. For this record DFT relaxed all but the 32 held atoms of the slab's 68 (Ir₆₄BF₃), in a periodic cell of 10.84 by 10.84 Å at 120° (1.02 nm²) that is 22.5 Å high.", "dft": "Plane-wave PAW DFT in our DFT code, with a cutoff of 570 eV (around which the plane waves fade out), a 3×3 mesh of k-points shifted from Γ by 0.5 and 0.5 of a step, Gaussian smearing of 0.2 eV and a dipole correction. Each gas is one molecule in a box, at the same cutoff. Structures were converged on r²SCAN+rVV10's own forces, to 0.03 eV/Å unless a doubt says otherwise, by our optimiser, in which a learned potential only chooses the next point. Each energy is then a single point with a search for lower electronic states, magnetic ones included. The values in rev-vdW-DF2 and RPBE are such single points on r²SCAN+rVV10's structures, and not those methods' own minima or saddles. RPBE has no dispersion term, so can put a state that dispersion binds, as it does a large adsorbed molecule, far too high.", "search": "Paths were searched with the potential PET-MAD (PET-MAD-S 1.6, learned from r²SCAN without spin), with D3(BJ) added. From 1 choice of reacting atoms it relaxed 192 poses with the bonds half made, tried to climb from 4 of them to saddles, and drove the bonds from 20 other starts, and found 20 paths, repeats included. A second learned potential made 67 further searches for saddles. 2 of the lowest paths were then tried in DFT. The record gives one that runs downhill from the gas if there is one, and otherwise the lowest, preferring those without side reactions. A lower path, or another reaction altogether, may exist.", "zero_point_terms": "They are harmonic, from the vibrations of 6 atoms at and around the reacting bonds, with all the others held. Each is for r²SCAN+rVV10's own states, and needn't suit a method whose value is between others."}, "known_errors": ["This sort of step hasn't been checked against measurements. Where 17 of our saddles' energies from the gas were set against experiments, mostly for small molecules on silicon and metals, r²SCAN+rVV10 was off by 0.38 eV on average (70% of their mean size), and too low in 16. On the same structures the error was 0.30 eV (55%) in rev-vdW-DF2, 0.28 eV (51%) in RPBE.", "In 97 random steps of this kind, searched with one potential, a second search with twice the tries found a path more than 0.1 eV lower, or one with no barrier, in 16, where barriers averaged 0.9 eV. Three slower ones hadn't ended, and neither search can find a mechanism that wasn't among its routes.", "On our structures, mostly of non-metals, VASP's single points repeated 133 of r²SCAN+rVV10's barriers to 0.008 eV on average (1% of their mean size), and 159 reaction energies to 0.012 eV (1%). A finer k-mesh moved such values by under 0.01 eV on average (under 1%), and by 0.17 eV at most.", "Energies are electronic ones, extrapolated to no smearing, with no zero-point, thermal or entropy terms and no spin–orbit coupling. They hold for this slab and coverage, and the slab's size wasn't varied for this case."], "reacting_bonds": {"site_and_mechanism": "from neighbouring sites", "bonds_to_form": ["B65–F67"], "bonds_free_to_break_or_stay": ["B65–Ir52", "F67–Ir51"]}, "outcome": "No barrier was found along this path. DFT followed it downhill to the reacted state. It starts 0.00 eV below the surface before the step. That took a rough scan of the bonds' lengths out of a shallow minimum, which rose by no more than 0.01 eV. The path's largest rise is from the path's end to the products apart.", "values": [{"quantity": "barrier from the path's start to its end", "definition": "No saddle was found, in r²SCAN+rVV10. The other methods didn't test that.", "eV": {"r²SCAN+rVV10": 0.0}}, {"quantity": "largest rise", "definition": "Each method's own largest rise from one state to a later one, between the reactants and the products, among the states that it calculated. In r²SCAN+rVV10 it's from the path's end to the products apart.", "eV": {"r²SCAN+rVV10": 0.33, "rev-vdW-DF2": 0.18, "RPBE": 0.0}, "agreement": "The slab's 2 methods with dispersion span 0.15 eV, or 45% of r²SCAN+rVV10's value.", "zero_point_term_to_add_eV": {"r²SCAN+rVV10": -0.01}}, {"quantity": "reaction energy", "definition": "The energy of the products apart less that of the surface before the step. It's negative where the step releases energy. The surface after was relaxed from this path's end, and may not be in its lowest form.", "eV": {"rev-vdW-DF2": -0.73, "RPBE": -1.35}, "zero_point_term_to_add_eV": {"r²SCAN+rVV10": 0.03}}, {"quantity": "reaction energy before anything leaves", "definition": "The energy of the path's end less that of the surface before the step.", "eV": {"rev-vdW-DF2": -0.91, "RPBE": -1.15}, "zero_point_term_to_add_eV": {"r²SCAN+rVV10": 0.04}}, {"quantity": "desorption energy of what leaves", "definition": "The energy of the products apart less that of the path's end. It includes the surface's relaxation afterwards, and no barrier to it was searched for.", "eV": {"r²SCAN+rVV10": 0.33, "rev-vdW-DF2": 0.18, "RPBE": -0.21}, "agreement": "The slab's 2 methods with dispersion agree on the sign, and span 0.15 eV, or 45% of r²SCAN+rVV10's value. RPBE, without dispersion, has the opposite sign to r²SCAN+rVV10.", "zero_point_term_to_add_eV": {"r²SCAN+rVV10": -0.01}}], "notes": ["A separate search over sites and conformers found no product of this equation alone that lies more than 0.05 eV below this path's."], "states": {"about": "All of these are r²SCAN+rVV10's, unless a key names another method. An atom's number is its place in the cell, and a bonded neighbour is any atom within about 1.3 times the sum of the covalent radii, which at a saddle can be a mere contact. Energies count from the surface before the step, with any arriving gas far away. Stiff vibrations are the harmonic ones above 1300 cm⁻¹, of the atoms around the reacting bonds alone. Where a molecule has no bound empty level, its LUMO is a state of its box. A d band's centre is taken from 10 eV below the Fermi level to 5 eV above. The dipole is the whole cell's, and is positive where its positive end is on top.", "in_order": [{"state": "the surface before the step", "is": "a minimum", "energy_eV": 0.0, "lengths_Å": {"B65–F67": 2.45, "B65–Ir52": 2.09, "F67–Ir51": 1.96}, "stiff_vibrations_per_cm": [1319], "bonded_neighbours_Å": {"Ir51": "F67 1.96, 9 Ir at 2.69 to 2.75", "Ir52": "B65 2.09, 9 Ir at 2.70 to 2.76", "B65": "F68 1.32, F66 1.33, Ir52 2.09", "F67": "Ir51 1.96"}, "bader_charges_e": {"Ir51": 0.32, "Ir52": -0.26, "B65": 1.88, "F67": -0.61}, "work_function_eV": 6.23, "d_band_centres_from_the_fermi_level_eV": {"Ir51": -2.56, "Ir52": -2.54}, "dipole_e_Å": -0.33}, {"state": "the path's start", "is": "a minimum", "energy_eV": 0.0, "lengths_Å": {"B65–F67": 2.48, "B65–Ir52": 2.08, "F67–Ir51": 1.96}}, {"state": "the path's end", "is": "a minimum", "lengths_Å": {"B65–F67": 1.32, "B65–Ir52": 3.54, "F67–Ir51": 3.22}, "stiff_vibrations_per_cm": [1428, 1429], "bonded_neighbours_Å": {"Ir51": "9 Ir at 2.68 to 2.72", "Ir52": "9 Ir at 2.68 to 2.72", "B65": "F66 1.31, F67 1.32, F68 1.32", "F67": "B65 1.32"}, "bader_charges_e": {"Ir51": -0.06, "Ir52": -0.07, "B65": 2.5}, "work_function_eV": 5.55, "dipole_e_Å": 0.06}, {"state": "the surface after the step", "is": "a minimum", "bonded_neighbours_Å": {"Ir51": "9 Ir at 2.68 to 2.71", "Ir52": "9 Ir at 2.68 to 2.71"}, "bader_charges_e": {"Ir51": -0.07, "Ir52": -0.07}, "work_function_eV": 5.63, "dipole_e_Å": 0.01}, {"state": "the leaving gas", "is": "a molecule of BF₃", "lengths_Å": {"B65–F67": 1.31}, "stiff_vibrations_per_cm": [1461, 1461], "bonded_neighbours_Å": {"B65": "F68 1.31, F67 1.31, F66 1.31", "F67": "B65 1.31"}, "bader_charges_e": {"B65": 2.51, "F67": -0.84}, "homo_lumo_gap_eV": {"r²SCAN+rVV10": 10.2}}]}, "structures": {"about": "Positions in Å of the reacting groups and the atoms that hold them, with the vacuum along +z. The slab is periodic in its plane, so two bonded atoms may be printed a cell apart. The minima and saddles are r²SCAN+rVV10's.", "the path's start": "Ir51 2.72 1.56 12.63; Ir52 1.35 3.93 12.66; B65 1.46 3.75 14.74; F66 2.45 4.30 15.43; F67 2.69 1.59 14.59; F68 0.48 3.19 15.44", "the path's end": "Ir51 2.71 1.56 12.57; Ir52 1.35 3.91 12.57; B65 2.78 3.27 15.74; F66 3.86 4.01 15.78; F67 2.88 1.95 15.76; F68 1.59 3.84 15.77"}, "run_times": ["search for the lowest product with the learned potential PET-MAD and D3(BJ), 2 runs (68 atoms): 88 to 336 s each on 16 vCPUs (AMD EPYC).", "first guesses at the step's saddles with the learned potential PET-MAD and D3(BJ), 2 runs (68 atoms): 166 to 197 s each on 16 vCPUs (AMD EPYC).", "relaxations with a learned potential, and not DFT, 2 runs (64 to 68 atoms): 2 to 42 s each on one shared H100.", "checks of the proposed structures with the learned potential PET-MAD and D3(BJ), 2 runs (68 atoms): 17 to 39 s each on 8 vCPUs (Intel Xeon).", "r²SCAN+rVV10 relaxation in our DFT code, with the learned potential PET-MAD choosing the steps, 9 runs (64 to 68 atoms): 104 to 366 s each on 16 vCPUs (AMD EPYC, Intel Xeon).", "r²SCAN+rVV10 single point in our DFT code, with a search for lower electronic states, 11 runs (64 to 68 atoms): 474 to 1,956 s each on 16 vCPUs (AMD EPYC, Intel Xeon, Intel Xeon 6975P-C).", "r²SCAN+rVV10 relaxation of a molecule in our DFT code, with the learned potential PET-MAD choosing the steps, 2 runs (4 atoms): 23 to 33 s each on 8 vCPUs (Intel Xeon).", "r²SCAN+rVV10 single point of a molecule in our DFT code, with a search for lower electronic states, 2 runs (4 atoms): 29 to 36 s each on 8 vCPUs (Intel Xeon).", "search for the step's paths with the learned potential PET-MAD and D3(BJ) (68 atoms): 1,080 s on 16 vCPUs (AMD EPYC).", "searches for saddles and their ends with a learned potential, and not DFT, 2 runs (68 atoms): 2 to 14 s each on one shared H100.", "r²SCAN+rVV10 search for saddles and their ends in our DFT code, with the learned potential PET-MAD choosing the steps (68 atoms): 1,335 s on 16 vCPUs (AMD EPYC).", "rev-vdW-DF2 single point of a molecule in our DFT code, with a search for lower electronic states (4 atoms): 12 s on 8 vCPUs (AMD EPYC).", "RPBE single point of a molecule in our DFT code, with a search for lower electronic states (4 atoms): 7 s on 8 vCPUs (AMD EPYC).", "rev-vdW-DF2 single point in our DFT code, with a search for lower electronic states (68 atoms): 344 s on 16 vCPUs (AMD EPYC).", "RPBE single point in our DFT code, with a search for lower electronic states (68 atoms): 434 s on 16 vCPUs (AMD EPYC).", "rev-vdW-DF2 single points on 2 structures in our DFT code, with a search for lower electronic states (68 atoms): 770 s on 16 vCPUs (AMD EPYC).", "RPBE single points on 2 structures in our DFT code, with a search for lower electronic states (68 atoms): 786 s on 16 vCPUs (Intel Xeon).", "r²SCAN+rVV10 force constants by finite differences in our DFT code, 3 runs (64 to 68 atoms): 734 to 2,664 s each on 16 vCPUs (Intel Xeon).", "r²SCAN+rVV10 force constants by finite differences in our DFT code (4 atoms): 55 s on 8 vCPUs (AMD EPYC)."]}